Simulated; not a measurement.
{"formula": "ScNi2In2", "space_group": "P4/nmm", "property": "plasma frequency and Fermi velocity", "method": {"name": "r²SCAN", "program": "The DFT code and BoltzTraP2 26.3.1", "known_error": "In our tests on 28 metals, its plasma frequencies missed the measured ones by 13% in the median and were mostly too high, most of all in the magnets Fe and FeSn, at 1.7 and 2.6 times the measured."}, "notes": ["BoltzTraP2 interpolated the bands from 702 irreducible k-points. The sums over the Fermi surface are at 300 K, without spin–orbit coupling. The plasma frequency is Drude's, unscreened. All electrons are taken to have one mean free path λ, which isn't calculated. Correlations that make electrons heavier are left out."], "caution": "The crystal's structure or ground state is in some doubt; see the notes after the results.", "values": {"plasma_frequency_eV": 3.91, "rms_fermi_velocity_1e5_m_per_s": 4.32, "resistivity_times_mean_free_path_1e-16_ohm_m2": 14.6, "lowest_plasma_frequency_eV": 2.09, "highest_plasma_frequency_eV": 4.55, "resistivity_times_mean_free_path_along_best_axis_1e-16_ohm_m2": 10.8, "resistivity_times_mean_free_path_along_worst_axis_1e-16_ohm_m2": 48.7}, "structure": {"origin_choice": 2, "cell": {"a": 3.942, "c": 11.649}, "sites": [["Sc", "2c", 0.25, 0.25, 0.2745], ["Ni", "2a", 0.75, 0.25, 0], ["Ni", "2c", 0.25, 0.25, 0.6508], ["In", "2b", 0.75, 0.25, 0.5], ["In", "2c", 0.25, 0.25, 0.8625]], "relaxed_in": "r²SCAN", "starting_structure": "a guess, made by putting other elements into a known structure and scaling its cell"}, "ground_state": {"method": "r²SCAN", "program": "dft", "energy_above_hull_meV_per_atom": 239, "magnetic_order": "none"}, "notes_on_the_results": {"notes": ["The plasma frequency is 4.55 eV in the ab plane and 2.09 along c, with a root mean square of 3.91. On their own k-mesh, these sums have 0.57 states per eV and atom at the Fermi level.", "The resistivity times λ is 10.8 × 10⁻¹⁶ Ω m² in the ab plane and 48.7 along c, with a harmonic mean of 14.6.", "The remaining notes are on the crystal's structure and ground state.", "The crystal's relaxation moved far from the starting structure.", "Another structure of this formula, one from Alexandria in space group P-3m1, lies 226 meV per atom below the crystal."]}, "run_times": {"this_property": ["r²SCAN single point with band energies (10 atoms, 256 k-points, bands at 56 k-points): 19 s on 4 vCPUs (Intel Xeon).", "r²SCAN single point with band energies, 6 runs (10 atoms, 256 k-points): from 4 s (bands at 126 k-points) to 25 s (bands at 320 k-points) on 16 vCPUs, summing to 91 s.", "BoltzTraP2, band interpolation and Boltzmann transport, 4 runs (10 atoms, 10 bands): from 3 s (126 irreducible k-points) to 6 s (702 irreducible k-points) on 4 vCPUs (Intel Xeon), summing to 18 s.", "Together these used 27 vCPU-minutes."]}}